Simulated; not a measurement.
{"film": "amorphous In–Sn–Zn oxide (In:Sn:Zn = 1:1:1)", "defect": "a proton", "series": "Protons in whole cells of amorphous oxides, from film to film", "method": "Plane-wave PAW DFT in our DFT code, at the one k-point (¼, ¼, ¼) and at the film's own fixed lattice. r²SCAN found the structures, with the middle of a smooth cutoff at 330 eV in the searches and then at 540 eV. HSE06, DD-PBE0 and HISS are single points at those structures, at 510 eV. DD-PBE0 has 1/ε∞ = 0.256 of exact exchange, by the film's calculated ε∞, and HISS is a double range-separated hybrid. An even number of electrons was relaxed without spin, and then tested for a lower magnetic state in r²SCAN, but not in the hybrids. \"HSE06, relaxed\" has each structure converged again in HSE06. The search alone was at the k-point (½, ½, ½). A site is named by the metals about its O in the perfect film. The proton was relaxed from three starts on every O, and from more on the lower ones, with no anneal of the film. The hydride was relaxed in holes throughout the cell, and again about the lowest. A minimum or a hop wasn't kept if its atoms that move over 0.5 Å are 20 or more, and form a chain across the cell, and so join their own images. A glass can relax for good when it's disturbed. So at low or limiting minima the defect was undone and the film relaxed, and any gain of over 0.05 eV was added back there, and at each minimum that is nearer to that film than to the first. That test can miss a gain, so a low site may still owe some of its depth to one. It can also find a gain that a form hadn't taken, which puts that form too high. At −1, H was also searched throughout the cell as a hydroxyl beside two electrons that metals trap, mostly by drawing two metals together as the O between them made way, or by making room for a lone pair on any Sn, Sb or Ge. That search was at (¼, ¼, ¼), and passed over any form whose undoing left the glass itself lower. Each such form has its own correction for images. It had no hops, so how fast it arises is unknown. Hops between those minima were then tried in rounds, the likeliest to carry the flow first, by nudged elastic bands or from guessed saddles, and each saddle was converged and relaxed down both sides. It gets the lesser of their gains, and lies no lower than either. A converged elastic band also joins its own ends, at its top, and a low one that failed to was run longer, with twice the images. A band can step over a narrow saddle or a gain, or pass through a minimum or a hop that spans the cell, and so may join its ends too low. The search paired only minima whose O lie within 3.5 Å in the perfect film, and tried at most two hops between two O. But the film can shift two O together, so a last stage also allowed pairs whose O lie further apart, and any hop that was guessed to be low. It tried those that were likely to lower the way across, in up to six rounds. The long-range barrier is the top of the lowest way that was found from a site to its own periodic image, over the cell's lowest site, without the zero-point energy. The diffusivity D is that of one defect in equilibrium on the whole periodic network, as the mean of three axes. The search aims at the lowest way in any direction, so D is often that of one channel, which repeats from cell to cell. Rates are from harmonic transition-state theory with quantum modes and no thermal expansion, times Skodje and Truhlar's tunnelling factor for a parabolic barrier. A prefactor is one saddle's rate divided by exp(−barrier/kT), so it includes the zero-point energy, which the barrier leaves out. Every method's rate has r²SCAN's prefactor, in which any other mode within 15 cm⁻¹ of zero counts as 15. The modes are the whole cell's, at the search's settings. A site's share of the time includes its vibrations' free energy, and a rate from the lowest site counts only for that site's share. Only the sites and saddles that matter most were converged at 540 eV, and have their own hybrids and modes. The rest keep the search's energies, moved as those moved on average, though a hybrid can reorder them by a few tenths of an eV. A step's free energy is never taken as lower than that of either end. Where unconverged minima more than halved D in that way, the weightiest were converged too. A missed hop would make D too low, and a missed deeper site too high. A real film also has rarer and deeper sites than one cell, and other defects that trap, so fewer defects should move more slowly there. A formation energy has the Fermi level at the same method's conduction edge, with the atoms at rest, counts O from ½O₂ and H from ½H₂, and has Kumagai and Oba's correction for a charge's images, as the mean over the cell's converged structures at that charge. The level is the Fermi level at which the lowest forms that were found at the two charges tie, wherever they lie in the cell. It's counted from that edge, so one in the gap is negative. D at the edge is for the Fermi level at the conduction edge, if the proton freely becomes the cell's lowest hydride or, where that was searched, its lowest hydroxyl beside two trapped electrons, which are assumed not to move. It counts H's own three modes in each. A hydride can in fact hop, which may raise it by several decades where the (+1/−1) level is in the gap, while a lower form at −1 would lower it. A metal counts as bonded to O and to H within 2.65 and 2.45 Å for In, 2.6 and 2.35 Å for Sn and 2.5 and 2.25 Å for Zn. A bond to O is broken or made if it passes that by 0.15 Å on both sides.", "film's_making": "The film is modelled by 6 cubic and periodic cells of 150 atoms, with no surface and no hydrogen of their own. They're fully oxidised (In at +3, Sn at +4, Zn at +2), so no cation dopes them, and they have no carriers. A learned potential cooled each from a melt, at 30 K/ps from 1,900 to 700 K, at no pressure. Its cations began mixed at random, and cells so small can't show whether they would separate. 1 more of this film's cells was dropped for beginning to crystallise. r²SCAN relaxed the cells to zero pressure, though a cube keeps a shear stress, mostly of 1 to 2 GPa, and aged them: it put a vacancy (neutral, and +2) or a proton at each O, or a hydride beside each metal atom, relaxed, undid that and relaxed again, and kept forms that were over 0.04 eV lower with no O–O or metal–metal bond. A wider search can still find lower ones. A sputtered or ALD film isn't made so, and its structure may differ.", "known_errors": "The following tests are of the same methods in amorphous In–Ga–Zn oxides, and not in this film. In six cells of different compositions, r²SCAN's search went on with more starts at every O and about 70% more hops, but within its limits on which minima it pairs. That moved the barrier by at most 0.04 eV (3%), and D at 300 °C by at most 0.4 of a decade. An anneal by a learned potential, of 32 ps at up to 900 K, then led to a deeper site in two, by 0.12 and 0.18 eV (9 and 15% of the barrier, and about a decade in D), or in all six, by up to 0.5, if changes that span the cell count. In 14 cells the lowest site and the two weightiest saddles were converged again in a cell eight times as large, in r²SCAN at the lower cutoff and with no new search. The heights of 27 saddles moved by 0.12 eV (root mean square; 9% of the mean barrier), and by up to 0.3, while 1 didn't converge. None of those cells was of lowered density. Some of a site's depth in a hybrid may be a gain of the film's that r²SCAN lacks. The remaining tests were of single hops in such films. At the full cutoff and with opposite finite differences, 12 hops' r²SCAN prefactors moved by 0.08 of a decade (root mean square; 20%), but the harmonic approximation itself wasn't tested. At the same structures, 31 r²SCAN barriers differed in VASP by 0.05 eV (root mean square; 6%). Against the RPA at the same structures, 36 barriers of defects with H were on average 12% lower in r²SCAN, and 7 to 8% in HSE06 and DD-PBE0, while HISS's scattered by 12%. For 24 of bare vacancies, the root mean square difference was 5% in HSE06 and DD-PBE0, 10% in r²SCAN and 14% in HISS.", "lab_check": "Nothing that this method gives for defects in this film has been checked against measurements. Against six measured amorphous oxides with Sn or Mg, HSE06's gaps were on average 31% too narrow, and HISS's and DD-PBE0's 12 and 15% off (root mean squares). What follows is of the same method in oxides of In, Ga and Zn alone. For H⁺ in crystalline In₂O₃, HSE06's diffusivity at 450 °C was 6 times the measured one, within our bar of 30 times, but its activation energy was 44% (0.21 eV) too high, which misses our bar of 25%. In amorphous InGaZnO₄, HSE06's diffusivity (a geometric mean of eight cells) was off from four measured ones by a factor of 12 (from the logarithms' root mean square), within the bar of 30, being about 12 times too low at 100 °C and 19 times too high at 400. Its activation energy was 54% (0.44 eV) over the slope through those four, which misses the bar of 25%, and the other methods' were 46 to 68% over. The search was widened after the first comparison, in which HSE06 had a factor of 14 and 61%. The four are from one study, by way of a later paper's figure, of films rich in H whose ratio we took to be 1:1:1, and don't lie on one line: deuterium's slope up to 200 °C is 0.89 eV, and H's from 300 °C is 1.29. In crystalline ZnO, where we set no bar as measured slopes disagree, HSE06's diffusivity at 300 °C was about 85 times two measured ones, which traps may lower. Models of films' anneals and transistors' drift that were built on like calculations have missed their tests against measurements.", "cell": {"name": "cell 5", "atoms": "In20 Sn20 Zn20 O90", "side_Å": 12.47, "film's_density_g/cm³": 6.49, "defects_per_cm³": "5e+20"}, "search": "408 relaxations and 464 tried hops (14 of them in the last stage) gave 388 minima and 369 saddles that were kept. Of those, 6 sites and 14 tops were converged at 540 eV and kept, which in r²SCAN at 300 °C have 85% of the defect's time and 68% of the resistance. The main ones are given.", "lowest_sites": [{"site": "O 95 (In3Sn)", "hydrogen": [{"nearest_O_Å": 1.005, "next_O_Å": 1.61, "between_those_O_Å": 2.58, "nearest_O's_metals": "Sn at 2.02 Å (5 O), In at 2.35 Å (6 O)", "Bader_charge_e": 0.63}], "film's_change": {"furthest_move": "Zn by 1.47 Å", "move_over_0.5_Å": "4 Zn, 3 O and 2 Sn", "bonds_broken": "1 In–O, 1 Sn–O and 6 Zn–O", "bonds_made": "3 In–O, 1 Sn–O and 5 Zn–O"}, "over_the_lowest_eV": {"r²SCAN": 0.0, "HSE06": 0.0, "DD-PBE0": 0.0, "HISS": 0.0, "HSE06, relaxed": 0.0}, "share_of_the_defect's_time_in_r²SCAN": {"100 °C": "52%", "400 °C": "10%"}}, {"site": "O 87 (InSn2Zn)", "hydrogen": [{"nearest_O_Å": 1.004, "next_O_Å": 1.65, "between_those_O_Å": 2.65, "nearest_O's_metals": "Sn at 2.08 Å (6 O), In at 2.12 Å (6 O)", "Bader_charge_e": 0.62}], "film's_change": {"furthest_move": "In by 1.15 Å", "move_over_0.5_Å": "4 In, 7 O and 1 Sn", "bonds_broken": "5 In–O, 1 Sn–O and 3 Zn–O", "bonds_made": "7 In–O, 1 Sn–O and 1 Zn–O"}, "over_the_lowest_eV": {"r²SCAN": 0.17, "HSE06": 0.29, "DD-PBE0": 0.3, "HISS": 0.49, "HSE06, relaxed": 0.29}, "share_of_the_defect's_time_in_r²SCAN": {"100 °C": "34%", "400 °C": "50%"}}], "lowest_way_across_in_r²SCAN": {"steps": 36, "sites": "O 73 (In3Sn), O 140 (In2Sn), O 130 (InSnZn2), O 126 (SnZn2), O 87 (InSn2Zn), O 67 (In2Zn2), O 95 (In3Sn), O 88 (In2Zn), O 129 (InSn2Zn), O 137 (InSnZn), O 110 (In3), O 107 (In2Sn), O 73 (In3Sn)"}, "limiting_steps": [{"step": "the proton turns on its O", "top": "a saddle", "sites": ["InSnZn2"], "H_moves_Å": 0.72, "film's_change": {"furthest_move": "In by 0.70 Å", "move_over_0.5_Å": "1 In, 3 O and 1 Sn", "bonds_broken": "2 In–O, 1 Sn–O and 1 Zn–O", "bonds_made": "2 In–O and 1 Sn–O"}, "hydrogen": [{"nearest_O_Å": 0.978, "next_O_Å": 1.93, "between_those_O_Å": 2.72, "nearest_O's_metals": "Zn at 2.03 Å (3 O), Zn at 2.17 Å (6 O), In at 2.38 Å (5 O), Sn at 2.56 Å (6 O)", "Bader_charge_e": 0.59}], "atoms_within_3.5_Å_of_the_moving_H_xyz": "H 0.00 0.00 0.00; O 0.72 -0.32 0.58; O -1.13 1.57 -0.07; O -1.33 -1.63 -0.90; Zn 2.17 -0.05 -0.81; Sn -0.10 1.86 1.65; In -2.55 0.08 -0.13; In -0.17 -2.51 0.78; O 1.34 -0.52 -2.47; Zn 1.23 -0.62 2.67; O -0.86 0.38 2.94; O 1.46 -2.74 -0.49; In 0.36 -2.45 -2.31; O 1.12 3.14 0.62; O 1.59 1.48 2.66", "imaginary_wavenumber_cm⁻¹": 86, "over_the_lowest_site_eV": {"r²SCAN": 1.4, "HSE06": 1.42, "DD-PBE0": 1.43, "HISS": 1.57, "HSE06, relaxed": 1.43}, "prefactor_from_r²SCAN's_lowest_site_THz": {"100 °C": 160.0, "200 °C": 140.0, "300 °C": 140.0, "400 °C": 140.0}, "share_of_the_network's_resistance_in_r²SCAN": {"100 °C": "19%", "400 °C": "5%"}}, {"step": "the proton turns on its O", "top": "a saddle", "sites": ["In3Sn"], "H_moves_Å": 1.9, "film's_change": {"furthest_move": "In by 1.04 Å", "move_over_0.5_Å": "1 In and 1 O", "bonds_broken": "2 In–O", "bonds_made": "3 In–O"}, "hydrogen": [{"nearest_O_Å": 0.972, "next_O_Å": 2.19, "between_those_O_Å": 2.81, "nearest_O's_metals": "In at 2.12 Å (6 O), Sn at 2.14 Å (6 O)", "Bader_charge_e": 0.58}], "atoms_within_3.5_Å_of_the_moving_H_xyz": "H 0.00 0.00 0.00; O 0.78 -0.51 0.28; O 0.09 2.18 -0.15; In 2.00 1.23 0.20; Sn -0.07 -2.46 0.05; O -1.26 -1.60 -1.48; O -1.43 -1.96 1.43; In -1.41 2.21 1.15; O -2.71 0.61 0.92; Zn -2.80 -0.82 -0.52; O -1.27 1.07 -2.56; O 1.27 -0.22 -2.96; O 1.33 -2.79 -1.35; Sn -0.71 -0.78 -3.28", "imaginary_wavenumber_cm⁻¹": 149, "over_the_lowest_site_eV": {"r²SCAN": 1.35, "HSE06": 1.39, "DD-PBE0": 1.4, "HISS": 1.49, "HSE06, relaxed": 1.39}, "prefactor_from_r²SCAN's_lowest_site_THz": {"100 °C": 200.0, "200 °C": 190.0, "300 °C": 200.0, "400 °C": 200.0}, "share_of_the_network's_resistance_in_r²SCAN": {"100 °C": "15%", "400 °C": "2%"}}, {"step": "the proton turns on its O", "top": "a saddle", "sites": ["In3"], "H_moves_Å": 2.42, "film's_change": {"furthest_move": "O by 0.49 Å"}, "hydrogen": [{"nearest_O_Å": 0.965, "next_O_Å": 2.12, "between_those_O_Å": 2.96, "nearest_O's_metals": "In at 2.13 Å (5 O), In at 2.19 Å (6 O)", "Bader_charge_e": 0.57}], "atoms_within_3.5_Å_of_the_moving_H_xyz": "H 0.00 0.00 0.00; O -0.44 -0.84 -0.15; O 0.18 2.00 -0.66; In -1.10 1.63 1.00; O 0.54 0.70 2.07; In 0.87 -1.60 -1.63; In -2.37 -1.87 -0.20; O 2.17 -2.27 0.07; O 2.96 1.03 0.29; Zn 2.11 2.09 -1.11; O -0.34 -0.59 -3.11; O -3.04 1.05 1.25", "imaginary_wavenumber_cm⁻¹": 680, "over_the_lowest_site_eV": {"r²SCAN": 1.53, "HSE06": 1.6, "DD-PBE0": 1.62, "HISS": 1.79, "HSE06, relaxed": 1.59}, "prefactor_from_r²SCAN's_lowest_site_THz": {"100 °C": 3100.0, "200 °C": 2400.0, "300 °C": 2100.0, "400 °C": 2000.0}, "share_of_the_network's_resistance_in_r²SCAN": {"100 °C": "6%", "400 °C": "13%"}}, {"step": "the proton turns on its O", "top": "a saddle", "sites": ["InSnZn"], "H_moves_Å": 2.36, "film's_change": {"furthest_move": "O by 0.44 Å"}, "hydrogen": [{"nearest_O_Å": 0.964, "next_O_Å": 2.21, "between_those_O_Å": 2.81, "nearest_O's_metals": "Zn at 2.02 Å (5 O), Sn at 2.18 Å (6 O), In at 2.64 Å (6 O)", "Bader_charge_e": 0.55}], "atoms_within_3.5_Å_of_the_moving_H_xyz": "H 0.00 0.00 0.00; O 0.68 -0.50 0.46; O -0.82 1.81 0.95; In -0.90 -1.47 -1.42; O -1.20 0.79 -1.76; O -2.12 -0.94 0.19; Sn 0.30 0.66 2.27; Zn 0.05 2.31 -0.93; Zn -2.39 0.92 -0.02; Zn 1.29 -2.11 1.52; O 2.06 1.59 1.49; O 0.39 -0.89 -3.06; O 1.56 1.94 -2.05; Zn 2.02 0.12 -2.54; O -1.54 -0.16 2.88; O -0.32 -3.28 -0.67; O 1.30 -0.84 3.12", "imaginary_wavenumber_cm⁻¹": 421, "over_the_lowest_site_eV": {"r²SCAN": 1.53, "HSE06": 1.55, "DD-PBE0": 1.56, "HISS": 1.67, "HSE06, relaxed": 1.49}, "prefactor_from_r²SCAN's_lowest_site_THz": {"100 °C": 800.0, "200 °C": 700.0, "300 °C": 680.0, "400 °C": 670.0}, "share_of_the_network's_resistance_in_r²SCAN": {"100 °C": "3%", "400 °C": "11%"}, "sets_the_barrier_in": ["HSE06", "DD-PBE0", "HISS", "HSE06, relaxed"]}, {"step": "the proton moves to another O", "top": "a saddle", "sites": ["In2Sn", "In3Sn"], "H_moves_Å": 1.69, "film's_change": {"furthest_move": "Sn by 0.42 Å", "bonds_broken": "1 Sn–O", "bonds_made": "1 Sn–O"}, "hydrogen": [{"nearest_O_Å": 1.185, "next_O_Å": 1.26, "between_those_O_Å": 2.35, "nearest_O's_metals": "In at 2.14 Å (6 O), Sn at 2.18 Å (6 O), In at 2.27 Å (5 O)", "Bader_charge_e": 0.59}], "atoms_within_3.5_Å_of_the_moving_H_xyz": "H 0.00 0.00 0.00; O -0.34 -0.83 -0.77; O -0.33 0.86 0.85; Sn -1.93 -0.58 0.69; In 1.09 0.18 -2.21; In 0.10 2.69 -0.13; O 1.84 1.69 -1.03; O -0.84 -1.33 2.30; In 0.64 0.25 2.74; O -0.50 1.69 -2.29; In 0.19 -2.82 -1.38; O -3.01 0.28 -0.89; O 1.50 -2.81 0.23; O 2.56 0.85 1.99; O 2.16 -1.57 -2.10", "imaginary_wavenumber_cm⁻¹": 932, "over_the_lowest_site_eV": {"r²SCAN": 1.44, "HSE06": 1.56, "DD-PBE0": 1.58, "HISS": 1.83, "HSE06, relaxed": 1.56}, "prefactor_from_r²SCAN's_lowest_site_THz": {"100 °C": 25000.0, "200 °C": 8400.0, "300 °C": 4500.0, "400 °C": 3000.0}, "share_of_the_network's_resistance_in_r²SCAN": {"100 °C": "5%", "400 °C": "8%"}, "sets_the_barrier_in": ["r²SCAN"]}], "long-range_barrier_eV": {"r²SCAN": 1.44, "HSE06": 1.55, "DD-PBE0": 1.56, "HISS": 1.67, "HSE06, relaxed": 1.49}, "its_range_across_methods": {"eV": 0.23, "percent_of_their_mean": 15}, "that_barrier_plus_the_lowest_site's_formation_energy_eV": {"r²SCAN": -0.15, "HSE06": 0.05, "DD-PBE0": 0.37, "HISS": 0.4, "HSE06, relaxed": 0.03}, "level_(+1/−1)_between_the_lowest_forms,_with_H⁻_alone_at_−1,_from_the_conduction_edge_eV": {"r²SCAN": 1.14, "HSE06": 1.05, "DD-PBE0": 0.72, "HISS": 0.72, "HSE06, relaxed": 0.98}, "that_level_with_the_lower_of_H⁻_and_a_hydroxyl_beside_two_trapped_electrons_eV": {"r²SCAN": 0.8, "HSE06": 0.65, "DD-PBE0": 0.33, "HISS": 0.31, "HSE06, relaxed": 0.62}, "methods_agree_on_that_one's_sign": true, "note_on_it": "In r²SCAN it rests on a shallow trap, whose electrons the band may take in a larger cell.", "diffusivity": {"100 °C": {"log10_of_D_in_cm²/s": {"r²SCAN": -18.7, "HSE06": -19.2, "DD-PBE0": -19.4, "HISS": -21.6, "HSE06, relaxed": -19.1}, "range_in_decades": 2.9, "log10_of_D_at_the_edge": "the same", "proton's_over_deuteron's_in_r²SCAN": 1.7}, "200 °C": {"log10_of_D_in_cm²/s": {"r²SCAN": -15.0, "HSE06": -15.2, "DD-PBE0": -15.3, "HISS": -17.0, "HSE06, relaxed": -15.1}, "range_in_decades": 1.9, "log10_of_D_at_the_edge": "the same", "proton's_over_deuteron's_in_r²SCAN": 1.6}, "300 °C": {"log10_of_D_in_cm²/s": {"r²SCAN": -12.6, "HSE06": -12.7, "DD-PBE0": -12.7, "HISS": -13.9, "HSE06, relaxed": -12.6}, "range_in_decades": 1.3, "log10_of_D_at_the_edge": "the same", "proton's_over_deuteron's_in_r²SCAN": 1.6}, "400 °C": {"log10_of_D_in_cm²/s": {"r²SCAN": -11.0, "HSE06": -10.9, "DD-PBE0": -11.0, "HISS": -11.8, "HSE06, relaxed": -10.8}, "range_in_decades": 1.0, "log10_of_D_at_the_edge": "the same", "proton's_over_deuteron's_in_r²SCAN": 1.5}}, "Arrhenius_fit_of_D": {"activation_energy_eV": {"r²SCAN": 1.29, "HSE06": 1.38, "DD-PBE0": 1.4, "HISS": 1.63, "HSE06, relaxed": 1.38}, "log10_of_D0_in_cm²/s": {"r²SCAN": -1.3, "HSE06": -0.6, "DD-PBE0": -0.4, "HISS": 0.4, "HSE06, relaxed": -0.5}}, "notes": ["The defect was undone at 78 minima of charge +1, and the film gained under 0.05 eV at each."], "run_times": ["rough r²SCAN relaxations of a search, in our DFT code, 83 runs (150 atoms): 29 to 482 s each on 4 vCPUs (AMD EPYC, Intel Xeon).", "rough r²SCAN searches for saddles, from guesses or nudged elastic bands, with their descents, in our DFT code, 462 runs (151 atoms): 98 to 3,551 s each on 4 vCPUs (AMD EPYC, Intel Xeon).", "rough r²SCAN nudged elastic bands with twice the images, and their saddles and descents, in our DFT code (151 atoms): 1,065 s on 8 vCPUs (Intel Xeon).", "r²SCAN relaxation and single point, in our DFT code, 6 runs (151 atoms): 212 to 585 s each on 8 vCPUs (AMD EPYC, Intel Xeon).", "single points in HSE06, DD-PBE0, HISS, with the search for lower states, in our DFT code, 7 runs (151 atoms): 529 to 1,359 s each on 16 vCPUs (AMD EPYC, Intel Xeon).", "HSE06 relaxation and single point, in our DFT code, 3 runs (151 atoms): 364 to 599 s each on 16 vCPUs (AMD EPYC, Intel Xeon).", "the whole cell's rough r²SCAN force constants, by finite differences, in our DFT code, 20 runs (151 atoms): 106 to 186 s each on one H100.", "single points in HSE06, DD-PBE0, HISS, with the search for lower states, in our DFT code, 13 runs (151 atoms): 37 to 77 s each on one H100.", "HSE06 relaxation and single point, in our DFT code, 3 runs (151 atoms): 26 to 28 s each on one H100.", "r²SCAN saddle search and single point, in our DFT code, 14 runs (151 atoms): 201 to 615 s each on 8 vCPUs (AMD EPYC, Intel Xeon).", "HSE06 saddle search and single point, in our DFT code, 7 runs (151 atoms): 510 to 1,512 s each on 16 vCPUs (AMD EPYC, Intel Xeon).", "HSE06 saddle search and single point, in our DFT code, 7 runs (151 atoms): 31 to 85 s each on one H100.", "the molecule H₂ in each method, in our DFT code (2 atoms): 73 s on one H200."]}